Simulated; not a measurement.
{"formula": "V2CAs", "space_group": "P6_3/mmc", "property": "sound speeds, the Debye temperature, and rough estimates of the thermal conductivity", "method": {"name": "Christoffel's equation for sound, starting from the crystal as relaxed in MS2", "program": "VASP 6.6.1", "run_in": "MS2", "by_quantity": ["Debye temperature, longitudinal speed of sound, transverse speed of sound: MS2, from the elastic constants"], "in_general": "The elastic constants, from strained cells in the ground state's own method, give the speeds and the Debye temperature. Cahill's model gives the conductivity of a glass, and Slack's formula a rough one for the crystal, with no scattering calculated and the anharmonicity guessed from Poisson's ratio. In our test on 51 measured crystals, with r²SCAN's elastic constants, Slack's was typically off by a factor of 2.6, either way. The ground state's own program gives the stresses. Our own scripts fit the elastic constants to them, and apply the published formulas."}, "structure": {"cell": {"a": 3.089, "c": 11.246}, "sites": [["V", "4f", "1/3", "2/3", 0.5919], ["C", "2a", 0, 0, 0], ["As", "2c", "1/3", "2/3", 0.25]], "relaxed_in": "MS2", "starting_structure": "a calculated one from the Materials Project"}, "values": {"longitudinal_sound_speed_of_a_polycrystal_in_km/s": 7.64, "shear_sound_speed_of_a_polycrystal_in_km/s": 4.41, "Debye_mean_of_the_sound_speeds_in_km/s": 4.86, "highest_sound_speed_in_any_direction_in_km/s": 8.09, "lowest_sound_speed_in_any_direction_in_km/s": 3.77, "acoustic_impedance_of_a_polycrystal_in_MRayl": 51.6, "Debye_temperature_from_the_elastic_constants_in_K": 639, "least_lattice_thermal_conductivity_at_300_K_by_Cahill's_model_in_W/(m_K)": 1.37, "lattice_thermal_conductivity_at_300_K_by_Slack's_formula_in_W/(m_K)": null}, "notes_on_the_results": {"notes": ["Sound, from the elastic constants by VASP's MS2: in a polycrystal 7.64 km/s lengthwise and 4.41 in shear, from a bulk modulus of 219 GPa, a shear modulus of 131 GPa and a density of 6.75 g/cm³. Its acoustic impedance is 51.6 MRayl.", "The three waves' speeds in km/s are 7.25, 5.17 and 4.14 along a; 7.30, 5.17 and 5.17 along c. Over all directions they range from 3.77 to 8.09.", "Debye temperature: 639 K, from a mean speed of 4.86 km/s, which is over the single crystal's directions and weights the slowest waves most.", "Cahill's model gives 1.37 W/(m K) at 300 K for the conductivity that its lattice would have as a glass, which is roughly the least that it could have.", "In MS2 it is a metal, whose electrons carry and scatter heat, so Slack's estimate is left out."]}, "run_times": {"this_calculation": ["The learned potential PET-OMat, finite-difference Hessian to precondition DFT's relaxation, 4 runs (8 atoms): 11 to 12 s each on 4 vCPUs (AMD EPYC), summing to 46 s.", "VASP, MS2 relaxation in a fixed cell for the elastic constants, 2 runs (8 atoms, 2,904 k-points, 3 steps): 13 to 14 min each on 16 vCPUs.", "VASP, MS2 relaxation in a fixed cell for the elastic constants, 2 runs (8 atoms, 2,904 k-points): 31 min (3 steps) and 33 min (4 steps) on 32 vCPUs (AMD EPYC).", "Together these used 42 vCPU-hours."]}}